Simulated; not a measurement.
{"material": "amorphous SiO₂/largely crystalline HfO₂ with an oxide layer of 75% Li and 25% Sr", "family": "dipole layers between amorphous silica and largely crystalline hafnia", "design": {"dopant": "Sr", "codopant": "Li", "share": 75}, "added_cations_1e14_per_cm2": {"Li": 5.44, "Sr": 1.81}, "method": "Learned potentials made this structure. NEP89 quenched the two films, and PET-MAD relaxed them, and then, with every mass set to 25 u, melted the middle of the stack at 5000 K, held it at 3200 K for 4.5 ps, cooled it to 1400 K in 9 ps and then to 100 K, and relaxed it. r²SCAN at 500 eV (PAW, Γ point, dipole correction) then relaxed it for up to 12 steps, towards 0.12 eV/Å. Atoms tagged 0 stayed where the potentials put them, and those tagged 2 moved as one body. The undoped stacks' and crystalline oxides' values were calculated beforehand in the DFT code, with the same PAW files. A threshold shift is the vacuum step of a blank, which is the same stack with a layer of HfO₂, less this stack's.", "check_against_measurements": "This method missed its check: for six elements, differences between mean shifts were 0.32 V off, where 0.25 was allowed and predicting no change gives 0.44. That supports a large change's direction, and not its size. The other quantities are unchecked. No measured shift was compared for Li. Measured with Sr alone, in other stacks: the most negative of five caps of unknown dose (Kirsch et al., Applied Physics Letters, 2008), whose shifts were 0.25 to 0.6 V in size (Sivasubramani et al., VLSI Symposium 2007).", "limits": "There is no silicon channel, gate metal or fixed charge, and the layer was put at the interface by hand. The potentials have no explicit long-range electrostatics. PET-MAD's energies favour large dipoles more than r²SCAN's do, so it probably exaggerates differences between layers. The slab's free faces can set its gap. The melt's height is fixed by an assumed volume for each oxide, which the added thickness mostly repeats.", "note": "This is one small glass. Its step scatters from glass to glass by 0.6 to 1.2 V, depending on the layer, so only the mean of many is a prediction. A state's shares are as the DFT code divides it among the atoms, and another division would give other shares.", "zero_of_the_shifts": "The blank only adds HfO₂ to HfO₂, which should shift nothing, yet its vacuum step lies 0.26 ± 0.05 V from that of the stack with no layer, for an unknown cause. So the zero of these shifts is unsure by about that much, and those from the blank were mostly more negative than the measured ones.", "threshold_shift_of_all_cells_V": {"mean": -1.035, "standard_error": 0.076, "cells": 128, "mean_from_the_stack_with_no_layer": -0.77}, "r2SCAN": {"vacuum_step_hafnia_less_silica_eV": 0.479, "slab_gap_eV": 3.246, "highest_filled_state_shares": {"Si": 0.0, "O": 0.95, "Hf": 0.04, "Li": 0.0, "Sr": 0.0}, "lowest_empty_state_shares": {"Si": 0.33, "O": 0.62, "Hf": 0.0, "Li": 0.03, "Sr": 0.01}, "threshold_shift_V": -2.007, "largest_force_left_eV_per_angstrom": 0.239, "dopants": {"Li": {"effective_coordination_number": 3.15, "oxygen_bond_angstrom": 1.962, "share_of_its_oxygens_on_Si": 0.72, "share_of_its_oxygens_on_Hf": 0.39}, "Sr": {"effective_coordination_number": 4.97, "oxygen_bond_angstrom": 2.519, "share_of_its_oxygens_on_Si": 0.73, "share_of_its_oxygens_on_Hf": 0.73}}, "Si_O_Si_bridges": 41, "oxygens_on_one_Si": 14, "O_O_bonds": 0}, "structure_from_the_learned_potentials": {"cell_angstrom": [10.5, 10.5, 28.0], "elements": "Si O O O O O O O O O Si O Si O O Si Si Si O O O O Si O O O O O Si O O Si O O O Si Si O O O O O O O O Si O Si O O Si Si Si O Si Si Si Si O O Si O O Si O O O Si O O Si O O O Hf Hf Hf O O Hf Hf O O O O Hf O O O Hf O O Hf O O O Hf O O Hf Hf Hf O Hf O O O O Hf O Hf O O O Hf Hf O O O O Hf O Hf O Hf O O O O Hf O O O O O O O Hf O O O O Hf Hf O Li O Sr Li O O Li Li O Li Li Sr", "tags": "1011111110001011000010010010010011111100010010001011111110001100110001112112111111112222111212121212212112212222211121222121221212221121112112221111111111111", "positions_angstrom": [[6.737, 4.38, 11.682], [1.604, 3.578, 8.641], [8.954, 1.63, 9.675], [1.961, 3.545, 11.153], [7.962, 7.271, 14.223], [8.098, 9.652, 9.807], [7.234, 0.796, 11.587], [8.047, 3.415, 11.346], [5.501, 9.443, 10.639], [5.848, 6.997, 9.004], [1.526, 3.075, 7.108], [8.261, 9.441, 5.377], [8.451, 1.873, 11.192], [1.726, 1.472, 7.043], [7.236, 5.834, 12.178], [10.005, 6.761, 10.363], [8.939, 3.014, 6.023], [4.393, 4.19, 7.05], [9.164, 0.213, 7.5], [5.529, 4.785, 5.992], [2.912, 8.892, 9.923], [5.599, 0.946, 6.206], [9.341, 0.075, 5.882], [3.274, 9.818, 13.215], [7.541, 5.536, 7.561], [2.897, 3.779, 6.444], [5.865, 4.75, 10.32], [0.413, 10.182, 5.62], [8.28, 0.438, 8.82], [1.321, 3.89, 14.052], [4.138, 5.215, 8.283], [7.196, 8.347, 6.009], [0.532, 5.527, 10.078], [7.429, 8.513, 12.054], [0.772, 0.017, 10.274], [0.383, 0.234, 11.914], [1.355, 9.197, 9.468], [5.819, 3.56, 12.638], [1.435, 9.415, 7.86], [3.192, 10.084, 5.972], [8.231, 4.339, 5.32], [0.225, 9.473, 12.792], [5.116, 2.912, 7.746], [6.744, 0.899, 8.535], [8.565, 6.68, 9.601], [7.1, 5.345, 6.002], [7.702, 2.66, 7.047], [7.386, 6.855, 8.505], [3.656, 0.696, 10.73], [7.171, 6.848, 5.321], [1.89, 4.626, 10.003], [4.823, 5.743, 9.607], [1.176, 4.967, 15.225], [9.726, 1.444, 12.111], [4.184, 9.916, 9.801], [8.115, 7.117, 12.62], [7.058, 9.713, 11.062], [1.708, 10.411, 6.604], [7.702, 8.119, 7.539], [9.097, 1.572, 5.231], [6.025, 3.803, 15.64], [4.894, 4.783, 15.02], [4.488, 10.1, 8.201], [6.295, 1.896, 7.344], [0.345, 8.021, 9.809], [2.464, 6.011, 15.056], [5.653, 8.899, 6.027], [4.717, 10.113, 6.592], [10.487, 3.394, 6.534], [10.258, 5.795, 15.104], [3.194, 0.678, 12.37], [3.3, 5.638, 10.398], [4.742, 5.951, 22.768], [1.339, 8.277, 16.863], [4.401, 0.65, 15.09], [6.18, 9.454, 21.242], [0.244, 4.194, 18.429], [6.128, 2.464, 19.243], [8.543, 9.532, 15.807], [8.942, 0.868, 18.947], [2.407, 7.98, 18.546], [4.92, 7.844, 14.672], [9.064, 2.864, 19.046], [6.713, 5.928, 19.16], [2.3, 5.953, 22.717], [0.93, 2.453, 21.236], [9.992, 9.453, 22.768], [5.066, 0.704, 20.95], [3.773, 6.802, 17.741], [5.434, 0.561, 18.368], [5.503, 10.145, 16.504], [10.315, 7.703, 20.954], [6.694, 8.855, 15.297], [5.067, 7.702, 20.955], [5.979, 10.23, 13.964], [10.316, 4.204, 20.952], [8.495, 5.943, 15.882], [2.3, 2.453, 22.71], [6.175, 9.322, 19.141], [8.846, 4.201, 22.345], [6.183, 2.453, 21.247], [7.35, 4.023, 18.669], [9.992, 5.952, 22.768], [7.392, 7.766, 18.578], [3.506, 9.691, 18.504], [5.066, 4.202, 20.954], [2.342, 0.7, 20.755], [0.956, 5.934, 19.118], [0.931, 5.954, 21.242], [2.3, 9.456, 22.715], [3.594, 4.2, 22.343], [7.551, 2.455, 22.724], [7.594, 4.198, 20.761], [7.424, 1.028, 17.727], [4.237, 6.474, 15.882], [10.055, 9.053, 17.235], [7.594, 0.708, 20.761], [1.146, 2.433, 19.058], [7.593, 7.702, 20.76], [4.741, 9.452, 22.766], [3.594, 0.701, 22.34], [7.537, 4.211, 15.158], [6.18, 5.951, 21.244], [1.163, 4.254, 16.701], [3.595, 7.701, 22.344], [7.551, 9.456, 22.715], [6.596, 7.259, 16.662], [2.344, 4.204, 20.756], [0.98, 9.539, 19.08], [8.845, 7.702, 22.344], [9.994, 2.451, 22.765], [10.315, 0.702, 20.95], [8.816, 9.3, 18.849], [5.962, 4.123, 17.218], [4.741, 2.45, 22.769], [3.832, 1.778, 18.332], [10.244, 0.642, 17.354], [2.15, 0.732, 18.151], [7.551, 5.954, 22.717], [9.028, 7.279, 17.376], [8.904, 4.694, 17.47], [2.343, 7.702, 20.76], [0.931, 9.453, 21.24], [8.846, 0.702, 22.345], [4.005, 1.742, 13.248], [5.902, 1.742, 12.965], [5.716, 2.223, 15.335], [8.463, 1.459, 15.642], [1.919, 1.903, 10.192], [1.654, 1.206, 12.294], [2.74, 0.656, 16.153], [4.018, 3.476, 19.12], [1.625, 8.903, 13.858], [9.586, 6.895, 11.93], [0.794, 2.996, 12.611], [4.834, 8.845, 13.143], [3.506, 4.251, 13.049]]}, "structure_after_r2SCAN": {"cell_angstrom": [10.5, 10.5, 28.0], "elements": "Si O O O O O O O O O Si O Si O O Si Si Si O O O O Si O O O O O Si O O Si O O O Si Si O O O O O O O O Si O Si O O Si Si Si O Si Si Si Si O O Si O O Si O O O Si O O Si O O O Hf Hf Hf O O Hf Hf O O O O Hf O O O Hf O O Hf O O O Hf O O Hf Hf Hf O Hf O O O O Hf O Hf O O O Hf Hf O O O O Hf O Hf O Hf O O O O Hf O O O O O O O Hf O O O O Hf Hf O Li O Sr Li O O Li Li O Li Li Sr", "tags": "1011111110001011000010010010010011111100010010001011111110001100110001112112111111112222111212121212212112212222211121222121221212221121112112221111111111111", "positions_angstrom": [[6.814, 4.379, 11.613], [1.604, 3.578, 8.641], [8.987, 1.639, 9.62], [2.106, 3.609, 11.127], [8.183, 7.167, 14.193], [8.136, 9.655, 9.807], [7.38, 0.822, 11.604], [8.143, 3.496, 11.179], [5.589, 9.494, 10.622], [5.848, 6.997, 9.004], [1.526, 3.075, 7.108], [8.261, 9.441, 5.377], [8.545, 1.942, 11.143], [1.726, 1.472, 7.043], [7.262, 5.856, 12.109], [10.048, 6.784, 10.318], [8.939, 3.014, 6.023], [4.393, 4.19, 7.05], [9.164, 0.213, 7.5], [5.529, 4.785, 5.992], [2.968, 8.942, 9.902], [5.599, 0.946, 6.206], [9.341, 0.075, 5.882], [3.235, 9.626, 12.743], [7.541, 5.536, 7.561], [2.897, 3.779, 6.444], [5.822, 4.771, 10.334], [0.413, 10.182, 5.62], [8.28, 0.438, 8.82], [1.627, 3.789, 14.021], [4.138, 5.215, 8.283], [7.196, 8.347, 6.009], [0.554, 5.537, 10.027], [7.503, 8.536, 12.098], [0.84, 0.066, 10.257], [0.478, 0.344, 11.888], [1.412, 9.232, 9.479], [5.997, 3.445, 12.553], [1.435, 9.415, 7.86], [3.192, 10.084, 5.972], [8.231, 4.339, 5.32], [0.205, 9.626, 12.798], [5.116, 2.912, 7.746], [6.744, 0.899, 8.535], [8.603, 6.706, 9.559], [7.1, 5.345, 6.002], [7.702, 2.66, 7.047], [7.386, 6.855, 8.505], [3.765, 0.801, 10.677], [7.171, 6.848, 5.321], [1.932, 4.676, 9.982], [4.808, 5.778, 9.605], [1.638, 4.904, 15.165], [9.864, 1.607, 12.033], [4.242, 9.966, 9.824], [8.179, 7.1, 12.586], [7.134, 9.742, 11.095], [1.708, 10.411, 6.604], [7.702, 8.119, 7.539], [9.097, 1.572, 5.231], [6.563, 3.83, 15.359], [5.435, 4.836, 14.802], [4.488, 10.1, 8.201], [6.295, 1.896, 7.344], [0.404, 8.045, 9.808], [2.968, 5.842, 14.954], [5.653, 8.899, 6.027], [4.717, 10.113, 6.592], [10.487, 3.394, 6.534], [10.766, 5.809, 14.988], [3.3, 0.643, 12.347], [3.292, 5.758, 10.351], [5.186, 5.922, 22.614], [1.55, 8.148, 16.704], [4.688, 0.828, 15.311], [6.625, 9.425, 21.088], [0.69, 4.13, 18.338], [6.42, 2.53, 19.061], [8.792, 9.534, 15.575], [9.512, 0.798, 18.833], [2.649, 7.841, 18.375], [5.206, 7.792, 14.505], [9.512, 2.804, 18.941], [7.171, 5.867, 18.989], [2.745, 5.924, 22.563], [1.375, 2.424, 21.082], [10.437, 9.423, 22.614], [5.51, 0.674, 20.796], [4.009, 6.661, 17.622], [5.98, 0.599, 18.268], [5.917, 10.185, 16.454], [10.759, 7.674, 20.8], [6.884, 8.871, 15.171], [5.512, 7.673, 20.801], [5.955, 10.264, 13.962], [10.761, 4.174, 20.798], [9.002, 5.808, 15.683], [2.745, 2.424, 22.556], [6.55, 9.317, 19.009], [9.291, 4.172, 22.191], [6.628, 2.423, 21.092], [7.819, 3.975, 18.512], [10.437, 5.923, 22.614], [7.692, 7.739, 18.421], [3.764, 9.562, 18.285], [5.511, 4.172, 20.8], [2.786, 0.671, 20.6], [1.345, 5.926, 18.965], [1.376, 5.924, 21.088], [2.745, 9.427, 22.561], [4.039, 4.171, 22.188], [7.996, 2.426, 22.57], [8.039, 4.169, 20.607], [7.906, 1.063, 17.661], [4.752, 6.435, 15.823], [10.298, 8.994, 16.964], [8.038, 0.679, 20.607], [1.609, 2.335, 18.868], [8.038, 7.673, 20.606], [5.186, 9.423, 22.612], [4.039, 0.672, 22.186], [8.088, 4.124, 14.835], [6.625, 5.922, 21.09], [1.626, 4.204, 16.632], [4.04, 7.672, 22.19], [7.995, 9.427, 22.561], [6.639, 7.424, 16.636], [2.789, 4.175, 20.602], [1.285, 9.54, 18.923], [9.29, 7.673, 22.19], [10.439, 2.422, 22.611], [10.759, 0.673, 20.796], [9.15, 9.261, 18.612], [6.603, 4.212, 16.932], [5.186, 2.421, 22.614], [4.331, 1.625, 17.608], [10.642, 0.57, 17.132], [2.493, 0.56, 17.868], [7.996, 5.924, 22.563], [9.216, 7.234, 17.104], [9.404, 4.615, 17.303], [2.788, 7.673, 20.606], [1.376, 9.424, 21.086], [9.291, 0.673, 22.191], [4.115, 1.605, 13.334], [6.048, 1.654, 13.061], [6.201, 2.264, 15.15], [8.896, 1.45, 15.494], [2.122, 1.954, 10.236], [1.782, 1.27, 12.259], [2.844, 0.384, 15.87], [4.448, 3.281, 18.775], [1.721, 8.966, 13.682], [9.64, 6.895, 11.882], [0.97, 3.043, 12.568], [4.822, 8.906, 13.161], [3.759, 4.229, 13.019]]}, "run_times": ["melt and quench of 2 cells with the learned potential PET-MAD, 64 runs (157 atoms): 3,216 to 5,076 s each on 4 vCPUs (AMD EPYC).", "r²SCAN relaxation, 128 runs (157 atoms): 80 to 782 s each on 16 vCPUs (AMD EPYC, Intel Xeon).", "HSE06 single point, 4 runs (157 atoms): 375 to 654 s each on 16 vCPUs (AMD EPYC)."]}